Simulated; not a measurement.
{"material": "amorphous Si₂N₂O", "defect": "Bi in place of Si", "method": "These results are calculated by density functional theory, in the hybrid HSE06 unless a key names another functional. The film is modelled by 6 periodic cells, with no surface, which were chosen from 32 for a low energy, a wide gap and few dangling bonds. First the learned potential PET-MAD-S 1.6 quenched 1 from the melt at about 60 K/ps, with springs to keep hot anions from pairing; learned NEP potentials quenched 5 from the melt at about 4 K/ps and a chosen density, with springs against gas molecules, and the learned PET-MAD-S 1.6 annealed those. r²SCAN then aged each by keeping whichever of over 100 local disturbances lowered it, and r²SCAN+rVV10 relaxed it to zero stress. Plain r²SCAN then relaxed its atoms once more. Each site is a random Si atom of a cell. The film only relaxes about the defect, and isn't melted or annealed with it, so an impurity that was there during growth may be bonded otherwise. Our plane-wave PAW DFT code relaxed each charge at fixed volume and spin, first in r²SCAN (500 eV) from distorted starts and from the neighbouring charges' structures, and then in HSE06 (450 eV) from the best of those, at the k-point (¼, ¼, ¼), with Γ too for the band edges. Spin–orbit coupling and zero-point motion are left out. Charged cells have Kumagai and Oba's correction, and vertical levels that of Gake et al., both in our own code, with the film's dielectric constants from perturbation theory in r²SCAN, at Γ in one to three of its cells. A carrier that is trapped away from the defect gets a point charge of its own, even in a neutral cell. Where such a neutral has one pair and no spin, the defect's point charge is shifted by the dipole of the ions' moves. With a distant carrier the correction is rough, and can be off by more than the error stated below.", "known_error": "In our tests, mostly on vacancies, H and main-group guests in oxides and nitrides, a site's thermodynamic level in HSE06 moved by 0.05 eV in VASP at the same structures (root mean square), by 0.2 in a cell four times as large, and by 0.2 with 60% more starts, which moved a mean of six sites by 0.1. Most hardly moved, and a few by 1 eV or more. Those starts moved HSE06's vertical levels by 0.4 eV, and formation energies in both HSE06 and r²SCAN by 0.2, apart from two sites in Si₃N₄. Where we compared them, HSE06's gaps of such cells lay from about 1.5 eV under measured ones (SiO₂ and AlN) to about 1 over (Nb₂O₅), so whether a level near an edge is in a real film's gap isn't settled.", "check_against_measurements": "We found no measured level of an identified defect in an amorphous nitride. In HSE06, eleven vertical levels in amorphous oxides were 0.9 eV from measured absorption, photoemission and detrapping energies (root mean square), which misses our bar of 0.6, though an absorption also has the attraction that these leave out. The error in a change was 1.2 eV, against 2.1 for predicting none. HSE06's thermodynamic levels in two silicate glasses failed against redox potentials in melts: under 80% of pairs were in order, and changes were worse than predicting none. A melt compensates each charge and these cells don't, and the errors follow the defect's charge, by about 1 eV for each unit.", "definitions": "A level is the Fermi level at which two relaxed charges are equal in energy, whatever barrier lies between them. A vertical level keeps the atoms of its first charge, and has no attraction between electron and hole. Each method's edges are its own highest filled and lowest empty levels of the same cell with nothing added. They can be tail states, and they and the film's own traps can lie on the miscoordinated atoms that a fast quench leaves. U is the level at which a charge gains an electron less that at which it loses one. It is given only at sites where every carrier is on or beside the defect, and the spin on the Bi changes in both steps with no bond between anions made or broken, so its mean needn't be the difference of the mean levels. A carrier counts as spread if under about half of it lies in a sphere of 15 atoms' volume. So small a cell can't hold a shallow, hydrogen-like state. A state with no unpaired electron is spin-restricted. Each method has its own state of each charge, which is the lowest that it found before any correction, except that one with a spread carrier has to be 0.7 eV lower to count, and one with a carrier trapped elsewhere 0.5 eV. Charges that weren't tried can be lower, as the film itself can trap further carriers. A bond is any contact within 0.45 Å of the covalent radii's sum that no third atom bridges at over 80°. But two cations, or two anions, that have two N or O neighbours in common count as bonded only if they share a filled orbital near the gap. Formation energies have the Fermi level at the method's own valence edge, and exchange atoms with rhombohedral Bi and Si. They leave out what the glass itself gained, where undoing the defect shows a gain. If the Bi held all the change, its formal valence would be the charge plus 4. An atom's spin or share is that in its Voronoi cell. Where a state lists contacts between the film's cations, two that have an N or O neighbour in common appear only if they share a filled orbital near the gap. A real bond can be missing from that list.", "charges_tried": ["+1", "0", "−1", "−2"], "site": "3 of 6", "place_angstrom": [1.28, 9.05, 6.69], "bonds_of_the_Si_that_was_there_in_r2scan": "O at 1.65, N at 1.66, N at 1.74, N at 1.77 Å", "the_host_cells_atoms_by_number_of_bonds_in_r2scan": {"N": {"2": 1, "3": 42, "4": 1}, "O": {"2": 22}, "Si": {"4": 44}}, "structure_before_relaxing_made_from_the_r2scan_host": {"lattice_angstrom": [[10.882, 0.043, 0.028], [0.043, 10.531, -0.112], [0.028, -0.112, 10.928]], "positions_angstrom": {"N1": [3.54, 1.75, 7.59], "N2": [4.37, 1.35, 4.31], "N3": [6.91, 5.54, 5.62], "N4": [8.77, 7.48, 9.7], "N5": [7.25, 0.51, 3.97], "N6": [9.35, 7.92, 1.51], "N7": [2.83, 6.59, 3.69], "N8": [6.58, 8.0, 3.61], "N9": [4.87, 3.47, 5.88], "N10": [1.33, 0.74, 10.61], "N11": [2.66, 8.43, 6.0], "N12": [3.5, 10.51, 1.54], "N13": [9.22, 5.3, 0.28], "N14": [0.47, 10.29, 5.78], "N15": [8.69, 10.05, 10.65], "N16": [6.85, 6.48, 1.31], "N17": [10.92, 7.11, 3.71], "N18": [3.89, 5.09, 1.37], "N19": [2.04, 6.16, 10.32], "N20": [1.95, 9.88, 8.11], "N21": [6.34, 1.31, 6.62], "N22": [5.47, 5.63, 9.98], "N23": [1.88, 7.98, 1.6], "N24": [10.77, 5.55, 8.6], "N25": [2.93, 4.0, 3.85], "N26": [4.69, 7.68, 1.34], "N27": [8.09, 1.67, 8.77], "N28": [4.8, 7.43, 5.56], "N29": [6.72, 2.89, 4.08], "N30": [7.58, 9.65, 8.17], "N31": [2.05, 2.85, 5.73], "N32": [10.25, -0.04, 8.55], "N33": [5.35, 5.42, 3.75], "N34": [8.02, 5.11, 8.52], "N35": [9.54, 5.86, 6.01], "N36": [0.86, 2.49, 1.92], "N37": [0.3, 8.65, 10.29], "N38": [3.69, 9.12, 3.49], "N39": [1.55, 3.73, 10.6], "N40": [7.3, 3.44, 10.73], "N41": [10.88, 4.27, 4.09], "N42": [4.73, 9.72, 7.41], "N43": [5.84, 3.13, 8.7], "N44": [8.96, 3.05, 2.29], "O45": [6.29, 0.71, 10.39], "O46": [0.34, 7.77, 7.07], "O47": [1.95, 0.72, 3.89], "O48": [6.03, 8.27, 9.91], "O49": [2.86, 8.91, 10.51], "O50": [10.34, 1.63, 4.09], "O51": [3.95, 7.26, 8.25], "O52": [1.28, 5.48, 6.0], "O53": [9.19, 1.22, 6.46], "O54": [0.64, 2.01, 7.7], "O55": [7.22, 1.41, 1.57], "O56": [8.78, 5.78, 3.1], "O57": [8.95, 8.87, 4.18], "O58": [8.04, 3.49, 6.53], "O59": [10.03, 2.57, 10.71], "O60": [1.28, 5.42, 1.89], "O61": [6.84, 9.31, 5.75], "O62": [6.55, 7.17, 7.9], "O63": [6.74, 9.43, 1.44], "O64": [3.84, 0.51, 9.84], "O65": [0.08, 9.72, 2.98], "O66": [2.2, 4.15, 8.12], "Si67": [9.97, 5.73, 4.25], "Si68": [1.35, 4.88, 9.32], "Si69": [1.69, 7.78, 10.83], "Si70": [1.44, 6.79, 2.74], "Si71": [4.1, 8.18, 6.9], "Si72": [7.39, 8.16, 8.93], "Si73": [6.05, 1.45, 4.75], "Si74": [6.26, 7.97, 1.94], "Si75": [8.14, 5.13, 6.73], "Si76": [8.88, 3.58, 0.58], "Si77": [2.27, 5.05, 0.65], "Si78": [10.57, 2.9, 3.01], "Si79": [2.83, 0.15, 0.1], "Si80": [5.19, 6.1, 0.76], "Si81": [2.08, 2.7, 7.38], "Si82": [3.43, 8.73, 1.81], "Si83": [6.05, 4.27, 4.82], "Si84": [6.04, 6.73, 4.68], "Si85": [7.97, 2.02, 7.12], "Si86": [0.76, 10.09, 9.39], "Si87": [3.78, 5.25, 3.12], "Si88": [0.08, 6.16, 6.92], "Si89": [3.43, 7.88, 4.6], "Si90": [3.47, 0.17, 8.29], "Si91": [5.33, 7.04, 9.05], "Si92": [7.73, 2.02, 2.98], "Si93": [10.62, 0.82, 7.11], "Si94": [6.78, 2.12, 9.77], "Si95": [1.5, 4.24, 4.89], "Si96": [6.36, 10.09, 7.05], "Si97": [6.67, 4.49, 9.46], "Si98": [7.17, 0.12, 0.64], "Si99": [3.39, 0.25, 3.37], "Si100": [0.43, 0.3, 4.22], "Si101": [3.54, 2.79, 4.89], "Si102": [10.03, 8.44, 3.06], "Si103": [8.55, 6.32, 1.54], "Si104": [0.7, 2.42, 0.31], "Si105": [5.05, 2.54, 7.3], "Si106": [9.27, 5.8, 9.52], "Si107": [8.68, 0.1, 9.11], "Si108": [9.56, 8.53, 10.86], "Si109": [7.42, 9.37, 4.25], "Bi110": [1.28, 9.05, 6.69]}}, "gap_in_hse06_ev": 4.23, "gap_in_r2scan_ev": 3.28, "levels": [{"charges": "+1/0", "above_valence_edge_in_hse06_ev": 2.56, "below_conduction_edge_in_hse06_ev": 1.67, "above_valence_edge_in_r2scan_ev": 1.69}, {"charges": "0/−1", "above_valence_edge_in_hse06_ev": 0.56, "below_conduction_edge_in_hse06_ev": 3.67, "above_valence_edge_in_r2scan_ev": -0.05}, {"charges": "−1/−2", "above_valence_edge_in_hse06_ev": 3.21, "below_conduction_edge_in_hse06_ev": 1.02, "above_valence_edge_in_r2scan_ev": 2.46, "notes_on_hse06": ["Here the spin changes on the atoms beside the Bi, and hardly on the Bi itself."]}, {"charges": "+1/−1", "above_valence_edge_in_hse06_ev": 1.56, "below_conduction_edge_in_hse06_ev": 2.67, "above_valence_edge_in_r2scan_ev": 0.82}], "vertical_levels": [{"from_charge": "+1", "to_charge": "0", "above_valence_edge_in_hse06_ev": 4.14, "below_conduction_edge_in_hse06_ev": 0.1}, {"from_charge": "0", "to_charge": "−1", "above_valence_edge_in_hse06_ev": 1.66, "below_conduction_edge_in_hse06_ev": 2.58}, {"from_charge": "−1", "to_charge": "−2", "above_valence_edge_in_hse06_ev": 5.22, "below_conduction_edge_in_hse06_ev": -0.98, "notes_on_hse06": ["Here it lies within the conduction band."]}, {"from_charge": "−2", "to_charge": "−1", "above_valence_edge_in_hse06_ev": 1.23, "below_conduction_edge_in_hse06_ev": 3.0}], "states_in_hse06": [{"charge": "+1", "unpaired_electrons": 0, "lowest_of_the_charges_tried_at_fermi_levels": "below 1.56 eV", "formation_energy_in_r2scan_ev": 6.08, "correction_included_in_hse06_ev": 0.47, "bonds_of_the_added_Bi": "N at 2.07, O at 2.08, N at 2.11 Å", "new_bonds_between_anions": ["N14–N20 at 1.46 Å"], "unpaired_electrons_tried_in_either_method": [0, 2], "starts": {"HSE06": 1, "r²SCAN": 17}, "largest_force_ev_per_angstrom": 0.041, "relaxed_positions_of_atoms_that_moved_over_0.15_angstrom": {"N10": [1.36, 0.71, 10.77], "N14": [1.33, 10.67, 6.89], "N20": [1.96, 10.23, 8.13], "N32": [10.3, 0.15, 8.82], "N36": [0.63, 2.22, 2.0], "N44": [8.84, 3.19, 2.29], "O46": [0.19, 7.65, 7.25], "O47": [1.83, 0.57, 3.8], "O50": [10.22, 1.62, 3.96], "O53": [9.53, 1.35, 6.6], "O54": [0.72, 2.42, 8.11], "O55": [7.38, 1.37, 1.52], "O57": [8.98, 9.03, 4.0], "O65": [-0.07, 9.87, 2.43], "O66": [2.39, 4.31, 8.22], "Si78": [10.36, 3.04, 3.08], "Si81": [2.19, 2.85, 7.5], "Si85": [8.12, 2.0, 7.09], "Si90": [3.54, 0.29, 8.32], "Si93": [10.85, 1.13, 7.56], "Si100": [0.46, 0.8, 2.99], "Si102": [10.01, 8.54, 2.86], "Bi110": [0.66, 9.02, 5.76]}}, {"charge": "0", "unpaired_electrons": 1, "carriers": "on or beside the defect", "formation_energy_in_r2scan_ev": 7.78, "bonds_of_the_added_Bi": "N at 2.00, O at 2.07, N at 2.17, N at 2.21 Å", "atoms_with_most_spin": [{"atom": "N14", "spin": 0.3, "from_the_added_atom_angstrom": 2.2, "bonds": "Si at 1.69, Si at 1.71, Bi at 2.17 Å"}, {"atom": "O46", "spin": 0.25, "from_the_added_atom_angstrom": 2.1, "bonds": "Si at 1.61, Bi at 2.07 Å"}, {"atom": "Bi110", "spin": 0.24}], "other_minima": [{"uncorrected_energy_over_this_in_hse06_ev": -0.2, "unpaired_electrons": 1, "carriers": "some trapped elsewhere in the film"}, {"uncorrected_energy_over_this_in_hse06_ev": 0.76, "unpaired_electrons": 1}], "unpaired_electrons_tried_in_either_method": [1], "starts": {"HSE06": 3, "r²SCAN": 25}, "largest_force_ev_per_angstrom": 0.027, "relaxed_positions_of_atoms_that_moved_over_0.15_angstrom": {"N14": [0.39, 10.84, 5.58], "N24": [10.69, 5.17, 8.68], "N44": [8.87, 3.35, 2.28], "O45": [6.34, 0.79, 10.7], "O46": [0.4, 7.27, 7.66], "O47": [1.85, 0.83, 3.71], "O50": [9.9, 1.7, 3.79], "O53": [9.15, 1.48, 6.51], "O54": [0.64, 2.17, 7.78], "O55": [7.93, 1.2, 1.69], "O58": [7.78, 3.53, 6.6], "Si78": [10.46, 3.12, 2.89], "Si85": [7.84, 2.07, 7.2], "Si88": [0.05, 5.82, 7.05], "Si92": [8.07, 1.95, 3.13], "Si93": [10.6, 1.08, 7.1], "Si98": [7.36, 0.09, 0.72], "Si100": [0.29, 0.52, 4.0], "Bi110": [0.85, 8.92, 6.51]}}, {"charge": "−1", "unpaired_electrons": 0, "carriers": "on or beside the defect", "lowest_of_the_charges_tried_at_fermi_levels": "above 1.56 eV and below 3.21 eV", "formation_energy_in_r2scan_ev": 7.73, "correction_included_in_hse06_ev": 0.0, "bonds_of_the_added_Bi": "N at 2.05, O at 2.14, N at 2.31, N at 2.33 Å", "unpaired_electrons_tried_in_either_method": [0, 2], "starts": {"HSE06": 1, "r²SCAN": 21}, "largest_force_ev_per_angstrom": 0.019, "relaxed_positions_of_atoms_that_moved_over_0.15_angstrom": {"N14": [0.42, 10.85, 5.57], "N24": [10.64, 5.07, 8.71], "N29": [6.87, 2.82, 4.11], "N44": [8.85, 3.35, 2.28], "O45": [6.34, 0.79, 10.71], "O46": [0.84, 7.03, 7.77], "O47": [1.84, 0.84, 3.65], "O50": [9.86, 1.69, 3.76], "O52": [1.24, 5.3, 5.96], "O53": [9.13, 1.42, 6.51], "O54": [0.63, 2.17, 7.77], "O55": [7.94, 1.18, 1.7], "O56": [8.81, 5.91, 3.18], "O58": [7.84, 3.53, 6.61], "Si78": [10.43, 3.12, 2.88], "Si88": [0.15, 5.77, 7.11], "Si92": [8.09, 1.93, 3.15], "Si93": [10.62, 1.05, 7.06], "Si98": [7.37, 0.08, 0.73], "Si100": [0.29, 0.51, 4.05], "Bi110": [0.72, 8.77, 6.53]}}, {"charge": "−2", "unpaired_electrons": 1, "carriers": "on or beside the defect", "lowest_of_the_charges_tried_at_fermi_levels": "above 3.21 eV", "formation_energy_in_r2scan_ev": 10.19, "correction_included_in_hse06_ev": 0.28, "bonds_of_the_added_Bi": "N at 2.05, N at 2.20, N at 2.28, Si at 2.96 Å", "atoms_with_most_spin": [{"atom": "Si88", "spin": 0.44, "from_the_added_atom_angstrom": 3.0, "bonds": "O at 1.65, N at 1.70, N at 1.80, Bi at 2.96 Å"}, {"atom": "Bi110", "spin": 0.14}], "unpaired_electrons_tried_in_either_method": [1], "starts": {"HSE06": 1, "r²SCAN": 19}, "largest_force_ev_per_angstrom": 0.017, "relaxed_positions_of_atoms_that_moved_over_0.15_angstrom": {"N11": [2.6, 8.29, 6.08], "N14": [0.33, 10.45, 5.73], "N24": [10.76, 5.38, 8.58], "N35": [9.63, 5.32, 5.85], "N41": [10.98, 4.18, 3.92], "O46": [-2.24, 7.07, 7.05], "O48": [5.78, 8.48, 10.15], "O50": [10.25, 1.58, 3.93], "O52": [1.36, 5.27, 5.9], "O53": [9.27, 1.61, 6.52], "O58": [7.69, 3.65, 6.61], "O62": [6.4, 7.27, 7.98], "Si67": [10.0, 5.56, 4.16], "Si72": [7.88, 7.89, 8.27], "Si75": [8.13, 5.44, 6.76], "Si85": [7.93, 2.19, 7.16], "Si88": [0.06, 5.74, 6.8], "Si91": [5.35, 7.31, 9.23], "Si93": [10.64, 0.98, 7.11], "Si95": [1.56, 4.1, 4.75], "Bi110": [0.73, 8.62, 6.87]}}]}